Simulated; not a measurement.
{"formula": "Li4ZrRuO6", "space_group": "C2", "property": "magnetic ground state among collinear orders", "method": {"name": "r²SCAN", "program": "dft", "known_error": "On insulators without a U in our tests, it told rightly whether a magnet has a net moment or is an antiferromagnet in 124 of 135, missed measured ordered moments by 0.4 μB on average, and gave an order to 9 of 22 that really have none. Its competing phases and elements may have used any of our builds. Put on one zero, their energies agreed within 0.13 meV per atom in nine of ten, but about one magnetic run in fifty ended in another state."}, "notes": ["The moments are spins alone, and a site's is that within a sphere whose radius is about 0.4 of its atom's shortest bond. That holds only a third to three quarters of a 4d or 5d ion's spin.", "A label such as O1 counts that element's sites, in the structure's order."], "caution": "Some of these results are doubtful; see the notes after them.", "structure": {"cell": {"a": 5.201, "b": 9.023, "c": 5.179, "beta": 109.11}, "sites": [["Li", "2a", 0, 0, 0], ["Li", "2a", 0, 0.3145, 0], ["Li", "2a", 0, 0.6872, 0], ["Li", "2b", 0, 0.1666, 0.5], ["Zr", "2b", 0, 0.4977, 0.5], ["Ru", "2b", 0, 0.8347, 0.5], ["O", "4c", 0.2458, 0.8349, 0.2629], ["O", "4c", 0.2414, 0.9863, 0.7389], ["O", "4c", 0.2306, 0.6714, 0.7356]], "relaxed_in": "r²SCAN", "starting_structure": "a calculated one from the Open Quantum Materials Database"}, "values": {"magnetic_order": "antiferromagnetic", "kind_of_order_is_decided_in_this_method": true, "net_moment_μB_per_formula_unit": 0.0, "site_moments_μB": {"Ru": [1.14, -1.14], "O1": [0.05, -0.05], "O2": [0.1, -0.1], "O3": [0.07, -0.07]}, "list_of_orders": [{"order": "the ground state's order (spins opposed in all of the Ru–Ru pairs at 5.18 Å, none at 5.21 Å and all at 6.02 Å)", "energy_meV_per_magnetic_atom": -1.6}, {"order": "parallel spins", "energy_meV_per_magnetic_atom": 0}, {"order": "spins opposed in none of the Ru–Ru pairs at 5.18 Å, 2/3 at 5.21 Å and all at 6.02 Å", "energy_meV_per_magnetic_atom": 0.2}, {"order": "spins opposed in all of the Ru–Ru pairs at 5.18 Å, 2/3 at 5.21 Å and all at 6.02 Å", "energy_meV_per_magnetic_atom": 1.1}]}, "ground_state": {"method": "r²SCAN", "program": "dft", "energy_above_hull_meV_per_atom": 34}, "notes_on_the_results": {"notes": ["By their coarse meshes of k-points, the list's energies can be several meV off.", "Spins are opposed in all of the Ru–Ru pairs at 5.18 Å and in none at 5.21 Å. The spins form alternating (001) layers, 4.9 Å apart.", "This is the lowest state found from seven collinear starts. The list's distances and energies, per Ru, are from rougher runs with fewer k-points, on the structure relaxed from parallel spins. With the full k-points, and relaxed only where that promised a gain, this state lies 1.6 meV per Ru below parallel spins. Relaxing this order promised next to no gain, so its structure is the one to which the parallel start relaxed. The list leaves out further states, from +1.4 up.", "Without a U, the gap in r²SCAN of a compound with moments on an open d shell can be several times too narrow.", "The ground state leaves out spin–orbit coupling, which is strong on Ru, and can change or remove the moments, and with them the order and any gap."]}}